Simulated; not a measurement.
{"formula": "KCrF3", "space_group": "P4/mmm", "property": "effective masses", "method": {"name": "r²SCAN+U without spin–orbit coupling or phonons, as the bare bands' conductivity masses, averaged over each edge's carriers at 300 K", "program": "The DFT code and BoltzTraP2 26.3.1"}, "notes": ["A carrier's mass is the harmonic mean over directions.", "The distance to the next band is the least at one k-point, among the states within 0.1 eV of the edge.", "The moments are held in their order, which a real crystal may have lost at 300 K. Another order, even of nearly the same energy, can halve or double a heavy mass.", "Values are capped at 50 mₑ. A heavier mass is only rough, and the interpolation's noise can make it far too light.", "These masses can depend strongly on the U, and with the same U two codes differed by a quarter in one of our tests. Real carriers in such a crystal may hop as small polarons, which are left out.", "The remaining notes are on the crystal's structure and ground state.", "A measured crystal that otherwise matches it is reported with a distortion to a lower symmetry, which the calculated one lacks.", "In our tests on five chlorides and bromides, the gap in r²SCAN with a U was up to 1.5 eV too narrow. We have tested no fluoride, whose gap may be several eV too narrow.", "r²SCAN+U can choose the wrong magnetic order, or give one to a crystal that really has none."], "caution": "Some of these results are doubtful; see the notes after them.", "structure": {"cell": {"a": 3.988, "c": 4.566}, "sites": [["K", "1a", 0, 0, 0], ["Cr", "1d", 0.5, 0.5, 0.5], ["F", "1c", 0.5, 0.5, 0], ["F", "2e", 0, 0.5, 0.5]], "relaxed_in": "r²SCAN+U (U = 1 eV on Cr)", "starting_structure": "a calculated one from the Materials Project"}, "values": {"electron_mass_mₑ": 2.3, "electron_masses_by_direction_mₑ": {"in the ab plane": 1.5, "along c": "over 50"}, "electron_density_of_states_mass_mₑ": 5.2, "effective_density_of_conduction_states_at_300_K_per_cm3": 3e+20, "distance_to_the_next_conduction_band_of_its_spin_eV": 0.71, "hole_mass_mₑ": 8.5, "hole_masses_by_direction_mₑ": {"in the ab plane": 36, "along c": 3.4}, "hole_density_of_states_mass_mₑ": 19, "effective_density_of_valence_states_at_300_K_per_cm3": 2e+21, "distance_to_the_next_valence_band_of_its_spin_eV": 1.25}, "ground_state": {"method": "r²SCAN+U", "program": "dft", "energy_above_hull_meV_per_atom": 76, "magnetic_order": "antiferromagnetic"}, "notes_on_the_results": {"notes": ["Electrons: 1.54 mₑ in the ab plane and 1500 along c, with a harmonic mean of 2.30. Their density-of-states mass, with all bands and valleys, is 5.22 mₑ. At the edge's own wavevector, the next band of its spin lies 0.71 eV higher. Among the states within 0.1 eV of the edge, that vertical distance is no smaller.", "The gap of these bands, 1.71 eV, is well under HSE06's, 3.71, but HSE06 can overstate the gaps of such compounds, so either may be the nearer.", "The magnetic cell is twice as large as the crystal's primitive cell. That folds the bands, so the next band can be the same one, brought from another wavevector.", "The remaining notes are on the crystal's structure and ground state.", "Another structure of this formula, a measured one (COD 4124106) in space group C2/m, lies 33 meV per atom below the crystal.", "The lowest calculated mixture of competing phases rests on the fitted energy of Cr, with which that metal's compounds are usually off by 0.1 eV for each of its atoms, and seldom by over 0.3. Alloys and other metal-rich compounds of Cr are left out in r²SCAN+U, and one of them might lower the mixture.", "In rougher runs, whose k-points may differ, another magnetic order lies only 1.5 meV per Cr above the one that is given, and has a gap in r²SCAN+U that is about 0.4 eV narrower."], "on_the_method": {"known_error": "We have no test on magnets or on bands as narrow as its holes', whose masses depend strongly on the functional and the U, and whose real carriers often hop as small polarons."}}, "run_times": {"this_property": ["r²SCAN+U single point with band energies, 5 runs (10 atoms, 576 k-points, spin-polarised): from 10 s (bands at 50 k-points) to 28 s (bands at 320 k-points) on 16 vCPUs (AMD EPYC), summing to 94 s.", "r²SCAN+U single point with band energies (10 atoms, 576 k-points, bands at 1 k-point, spin-polarised): 19 s on 4 vCPUs (AMD EPYC).", "BoltzTraP2, band interpolation and Boltzmann transport (10 atoms, 4 bands, 368 irreducible k-points): 7 s on 4 vCPUs (AMD EPYC).", "Together these used 27 vCPU-minutes."]}}